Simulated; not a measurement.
{"formula": "Ca2YScS4", "space_group": "P2/m", "property": "Bader charges", "method": {"name": "r²SCAN, with Bader's analysis of the density", "program": "our DFT code", "known_error": "In our tests on over 100 crystals, our DFT code's and VASP's mean charges of an element differed by 0.01 e in the median, and by about 0.3 e at most, in perchlorates, where our DFT code's match a calculation with all the electrons."}, "notes": ["A Bader charge is not an oxidation state: in a salt it's usually smaller, and in an alloy it also counts how the atoms share the space.", "Our own script averages the atoms' charges, and gives any maximum of the density on a bond between two like atoms of a non-metal or metalloid to those atoms.", "Electrons between the atoms, as in an electride, count as an atom's unless the density has a maximum there."], "values": {"mean_charges_e": {"Ca": 1.44, "Y": 1.83, "Sc": 1.68, "S": -1.59}, "mean_basin_volumes_Å3": {"Ca": 13.0, "Y": 14.9, "Sc": 11.5, "S": 28.8}}, "structure": {"cell": {"a": 6.706, "b": 3.878, "c": 6.827, "beta": 109.13}, "sites": [["Ca", "1a", 0, 0, 0], ["Ca", "1e", 0.5, 0.5, 0], ["Y", "1f", 0, 0.5, 0.5], ["Sc", "1g", 0.5, 0, 0.5], ["S", "2m", 0.2543, 0, 0.7411], ["S", "2n", 0.2616, 0.5, 0.264]], "relaxed_in": "r²SCAN", "starting_structure": "a calculated one from the Alexandria database"}, "ground_state": {"method": "r²SCAN", "program": "our DFT code", "energy_above_hull_meV_per_atom": 42, "magnetic_order": "none"}, "run_times": {"this_property": ["Our DFT code, r²SCAN single point with Bader charges (8 atoms, 540 k-points): 11 s on 16 vCPUs (Intel Xeon)."]}}